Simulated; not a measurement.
{"formula": "Ca2Ag3F7", "space_group": "Cmc2_1", "property": "refractive index and optical absorption", "method": {"name": "r²SCAN by independent particles, moved to HSE06's gap, without excitons, local fields, phonons or spin–orbit coupling", "program": "dft", "known_error": "In our tests on 54 crystals with direct gaps over 1.2 eV, it missed the refractive index measured below the gap by 3% on average, while Abbe numbers were about a quarter too high, and absorption near the edge was often only half the measured."}, "notes": ["The onsets share the error of HSE06's gap. In our tests on 80 compounds of Cu or Ag, HSE06 missed the measured gap by 0.35 eV on average, and was usually too narrow.", "The remaining notes are on the crystal's structure and ground state.", "r²SCAN puts Cu's and Ag's filled d levels too high, so such a compound's gap is typically 1 to 2 eV too narrow, and can close."], "caution": "Some of these results are doubtful; see the notes after them.", "structure": {"cell": {"a": 21.08, "b": 5.689, "c": 6.081}, "sites": [["Ag", "4a", 0, 0.2208, 0], ["Ag", "8b", 0.2158, 0.3024, 0.1487], ["Ca", "8b", 0.102, 0.249, 0.5662], ["F", "4a", 0, 0.3799, 0.6209], ["F", "8b", 0.0698, 0.0548, 0.2684], ["F", "8b", 0.1393, 0.4509, 0.8585], ["F", "8b", 0.1951, 0.0802, 0.4679]], "relaxed_in": "r²SCAN", "starting_structure": "a calculated one from the Alexandria database"}, "values": {"refractive_index_at_long_wavelengths": 1.6, "electronic_permittivity": 2.57, "refractive_index_at_589_nm": 1.62, "refractive_index_at_589_nm_by_polarisation": {"along a": 1.61, "along b": 1.64, "along c": 1.62}, "birefringence_at_long_wavelengths": 0.02, "birefringence_at_589_nm": 0.024, "abbe_number": 43, "onset_of_direct_absorption_at_1_per_μm_eV": 3.89, "onset_above_band_gap_eV": 0.59, "onset_of_direct_absorption_at_10_per_μm_eV": 6.33, "direct_absorption_at_589_nm_per_μm": 0, "efficiency_of_an_ideal_solar_cell_0.5_μm_thick_by_direct_absorption_percent": 0.4}, "ground_state": {"method": "r²SCAN", "program": "dft", "energy_above_hull_meV_per_atom": 74, "magnetic_order": "none"}, "notes_on_the_results": {"notes": ["Every transition is moved up by 1.42 eV, which makes the least direct gap 3.38 eV, as in HSE06. The band gap in HSE06 is 3.30 eV, and without phonons nothing is absorbed between the two.", "The transition across r²SCAN's least direct gap, at Γ, is forbidden or nearly so: its Kane energy 2|p|²/m is under 0.01 eV. The first transition at that point whose mean Kane energy is 1 eV or more lies 2.88 eV higher.", "Direct absorption that is under 1 per μm, but can still matter in a thick piece, begins at the least direct gap of 3.38 eV.", "Some polarisation reaches 1 per μm at 3.73 eV, and at 4.39 eV all of them do, a spread of 0.66 eV. By axis, it is first reached at 4.39 eV along a, 3.86 eV along b and 3.73 eV along c.", "Up to 10 eV, the mean ε₂, smoothed by 0.1 eV, has a peak of 2.3 at 9.6 eV.", "Spin–orbit coupling, which is left out, narrows the band gap by 0.07 eV, and may move the onsets by as much."]}, "run_times": {"this_property": ["HSE06 single point with band energies (24 atoms, 36 k-points, bands at 3 k-points): 51 s on 16 vCPUs (AMD EPYC).", "r²SCAN single point with independent-particle optics (24 atoms, 48 k-points, 24-point k-mesh for the optics, 222 bands, k·p interpolation between the k-points): 1.8 min on 4 vCPUs (AMD EPYC).", "r²SCAN single point with independent-particle optics (24 atoms, 48 k-points, 1 k-point for the optics, 56 empty bands): 54 s on 4 vCPUs (AMD EPYC).", "Together these used 25 vCPU-minutes."]}}